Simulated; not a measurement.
{"compound": "Al(NMe3)H3", "formula": "C3H12AlN", "g_per_mol": 89.1, "ligands_with_charges_guessed_from_their_bond_lengths": {"NMe3": "CN(C)C, bound by 1 N in the start", "H": "[H-], bound by 1 H in the start"}, "crystal": "This packing is hypothetical. The start is the measured structure of Ga(NMe3)H3 (at 150 K, Brain et al., 1998, doi:10.1039/a806289g; COD 7027051), with its Ga replaced by Al. A real crystal of the compound, if there is one, may pack or join in another way, which would probably make it less volatile. As it's used here, it's in R3m and is made of molecules, with 1 C3H12AlN in a primitive cell.", "method": "Plane-wave PAW DFT in VASP 6.6.1, at 520 eV, without spin–orbit coupling. rev-vdW-DF2 relaxed the crystal, with its cell and in its starting symmetry unless a mode at Γ proved clearly unstable, and the free molecule. r²SCAN-D4, r²SCAN+rVV10 and, in all but the dearest crystals, PBE0-D4 are single points on those structures. The compound is taken to stay this crystal and to evaporate whole: melting, other crystal forms, the loss of a ligand and decomposition weren't calculated, so a value doesn't show that it can be sublimed. Each molecule is in a cube that keeps it over 9 Å from its images, with a dipole correction. The crystal's k-mesh is 3×3×3 for its energies, in a primitive cell of 5.8×5.8×5.8 Å. PBE0's exact exchange is cut off at 7 Å in both phases. No larger or smaller molecule was tried in the vapour. Every method shares rev-vdW-DF2's harmonic vibrations. The crystal has no thermal expansion or disorder, which overstates the entropy of sublimation and the pressure. The gas is ideal, with one conformer and any mirror image. Above its melting point the real pressure is the liquid's, which is lower. The vibrations come from finite differences, of 0.015 Å in the gas and 0.015 Å in the crystal, in a cell of 136 atoms at one k-point, with Phonopy and no dipole–dipole correction. Imaginary modes count as real, and none as under 8 cm⁻¹. By our own approximation, each group that can turn has a weak further spring, so that its entropy tends to a free rotor's and doesn't grow without limit.", "known_errors": ["In a check against measurements, rev-vdW-DF2 met our marks for enthalpies and temperatures, but missed our mark for changes between like compounds. They're mostly halides, carbonyls, cyclopentadienyls and β-diketonates, with no amide or alkoxide. Some vibrations, single points and gases' shapes were redone after its first scores.", "On 69 measured crystals the enthalpy's mean error was 13% in rev-vdW-DF2, 13% in r²SCAN-D4, 19% in r²SCAN+rVV10 and 11% in PBE0-D4, with biases of +8%, +3%, +17% and +3%. Part of that is the measurements', as two of one compound differ by 13% on average, in the 39 that have several. In rev-vdW-DF2 the change between 92 like pairs was off by 14 kJ/mol (81% of its mean size), with the right sign in 40 of the 53 changes of 10 kJ/mol or more.", "On 29, the kelvins at which a measured pressure is reached were off by 8%, 12%, 8% and 12%, in that order of methods, and the pressures by a mean 1.0, 1.6, 1.0 and 1.7 powers of ten. For the 16 metal-organics, hypothetical packings included, log10 of the calculated pressure over the measured one averaged +1.2, +1.9, +0.1 and +2.4, and 9 M(acac)3's entropies of sublimation were 12 to 20% too high, which r²SCAN+rVV10's high enthalpies offset.", "Hypothetical packings were off by 24% in 25 enthalpies and 15% in 6 temperatures, in rev-vdW-DF2. The worst temperature, ZrBr4's, was off by -44%.", "A second DFT program, our DFT code, repeated 44 early crystals' static energies on the same structures. It differed by a mean 1.5% in r²SCAN+rVV10, but was always lower in rev-vdW-DF2: by 4 to 7% for compounds with carbon, and by up to 18% for halides.", "In small crystals, 680 eV (six tested) or finer grids (five) moved the static energies by 0.6% at most. Another 3 Å on the least vacuum and the mesh's least repeat (eleven) moved them by up to 0.3%, or 2% in SbI3. A larger cell for the vibrations moved six crystals' entropies by up to 1.6%, and their lowest optical modes by up to 7%, but in 39 whose first cell had forces of over 0.04 eV/Å it moved the entropy by up to 6%, and in 17 of those a low mode by 10 to 58%. ", "For a random 30 early molecules of over 35 atoms, a longer search of the gas's shapes, from another seed, gained at most 0.6 kJ/mol (0.3% of the static energy). "], "spin": {"net_unpaired_electrons": "0", "about": "No other spin of the crystal's own molecule was calculated."}, "sublimation": [{"change": "Al(NMe3)H3, crystal → Al(NMe3)H3, gas", "static_energy_kJ_per_mol": {"rev-vdW-DF2": 71.8, "r²SCAN-D4": 66.0, "r²SCAN+rVV10": 71.4, "PBE0-D4": 65.3, "range": "6.5 kJ/mol, 9% of their mean size"}, "enthalpy_at_298_K_kJ_per_mol": {"rev-vdW-DF2": 67.8, "r²SCAN-D4": 62.0, "r²SCAN+rVV10": 67.5, "PBE0-D4": 61.4, "range": "6.4 kJ/mol, 10% of their mean size"}, "entropy_at_298_K_and_1_bar_J_per_mol_K": 150, "zero_point_change_kJ_per_mol": -1.7}], "vapour_pressure_over_the_crystal": {"°C": [0, 25, 50, 100], "log10_Pa": {"r²SCAN-D4": [2.0, 2.8, 4.2], "r²SCAN+rVV10": [3.4], "PBE0-D4": [1.1, 2.1, 2.9, 4.2]}, "K_at_which_it_is_133_Pa_(1_Torr)": {"rev-vdW-DF2": 330, "r²SCAN-D4": 302, "r²SCAN+rVV10": 329, "PBE0-D4": 299, "range": "31 K, 10% of their mean size"}}, "parts_of_the_first_static_energy_kJ_per_mol": {"parting_the_rigid_molecules_in_rev-vdW-DF2": 75.0, "their_relaxing_in_the_gas_in_rev-vdW-DF2": -3.2, "the_D4_term_of_r²SCAN-D4": 26.0, "the_D4_term_of_PBE0-D4": 43.4}, "in_rev-vdW-DF2": {"mean_bonds_Å": {"relaxed_crystal": {"Al–N": 2.015}, "gas": {"Al–N": 2.065}}, "crystal": {"density_g_per_cm3": 0.908, "short_contacts_between_molecules_Å": {"C···H": 2.82, "H···H": 2.38, "C···C": 4.09, "Al···C": 4.36}, "lowest_optical_modes_at_Γ_cm-1": "41 71 71 115 213 213 258 312 314 314 410 410", "space_group": "R3m", "hall_symbol": "R 3 -2\"", "cell_Å_and_degrees": [9.217, 9.217, 6.646, 90.0, 90.0, 120.0], "fractional_sites": "Al 0.0000 0.0000 0.8166; N 0.0000 0.0000 0.1199; C 0.0877 0.1753 0.1955; H 0.0881 0.1763 0.3616; H 0.8845 0.5739 0.4743; H 0.9015 0.8029 0.7626"}, "gas": {"Al(NMe3)H3": {"search": "The learned potential OrbMol-v2 relaxed 16 shaken starts, with any groups turned, and no other isomer tried. DFT relaxed the shape that it has in the crystal's start, and the potential's lowest. They ended within 0.3 kJ/mol.", "ligand_atoms_at_bonding_distance": "Al has 3 H and 1 N", "dipole_D": 5.2, "symmetry_within_0.3_Å": {"symmetry_number": 3}, "lowest_modes_cm-1": "150 200 200 230 277 277 282 400 400 495 517 517", "structure_Å": "Al 0.960 1.179 -0.552; N -0.266 -0.326 0.153; C -0.815 -1.083 -0.997; C 0.527 -1.232 1.018; C -1.372 0.275 0.934; H -1.475 -1.895 -0.645; H -1.384 -0.397 -1.639; H 0.015 -1.508 -1.577; H -0.109 -2.047 1.408; H 1.353 -1.656 0.433; H 0.942 -0.656 1.856; H -2.043 -0.512 1.322; H -0.951 0.847 1.771; H -1.940 0.956 0.286; H -0.101 2.005 -1.439; H 2.051 0.297 -1.343; H 1.419 1.836 0.845"}}}, "doubts": ["Some of these results are doubtful; see the notes after them."], "notes_on_the_results": {"doubts": ["The crystal has an imaginary mode, of 50i cm⁻¹, so the entropy is less sure, and a lower structure may lie near."]}, "run_times": ["r²SCAN single point on a molecule, to choose its spin, in VASP (17 atoms): 70 s on 16 vCPUs (AMD EPYC).", "rev-vdW-DF2 relaxation of a crystal and its cell in VASP (17 atoms): 35 s on 16 vCPUs (Intel Xeon).", "rev-vdW-DF2 force constants of a crystal by finite differences in VASP (136 atoms): 685 s on 16 vCPUs (Intel Xeon).", "phonons and free energies from the force constants, in Phonopy (17 atoms): 3 s on 4 vCPUs (AMD EPYC).", "single points on a crystal, up to r²SCAN+rVV10, in VASP (17 atoms): 43 s on 16 vCPUs (AMD EPYC).", "single points on a crystal, up to PBE0, in VASP (17 atoms): 120 s on 16 vCPUs (AMD EPYC).", "rev-vdW-DF2 single point on a molecule in its crystal's shape, in VASP (17 atoms): 68 s on 16 vCPUs (AMD EPYC).", "a search of a molecule's shapes, with the learned potential OrbMol-v2 (17 atoms): 22 s on 8 vCPUs (AMD EPYC).", "rev-vdW-DF2 relaxation of a molecule in VASP, 2 runs (17 atoms): 173 to 201 s each on 16 vCPUs (AMD EPYC).", "rev-vdW-DF2 force constants of a molecule by finite differences in VASP (17 atoms): 997 s on 16 vCPUs (AMD EPYC).", "single points on a molecule, up to r²SCAN+rVV10, in VASP (17 atoms): 255 s on 16 vCPUs (AMD EPYC).", "single points on a molecule, up to PBE0, in VASP (17 atoms): 78 s on 16 vCPUs (AMD EPYC)."]}